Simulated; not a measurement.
{"formula": "CaGa2S4", "space_group": "Fddd", "property": "surface energy and band edges", "of": {"face": "(0 1 1)", "terminations": ["S, with 3 S at 0.17 Å beneath it as cut", "S, with 3 S at 0.12 Å beneath it as cut"]}, "method": {"name": "r²SCAN on a slab, with HSE06 for the band edges that are marked so", "program": "dft", "known_error": "In our tests on ten faces, ionisation energies were on average 0.4 eV off in HSE06 and 0.8 in r²SCAN, and up to 1.1 and 1.7 too low (MgO), and seven faces' affinities 0.3 and 0.4 eV off on average, and up to 0.9 and 1.2; the surface energy is untested."}, "notes": ["The band edges are the crystal's own, and leave out the face's states in the gap, which either side may hold.", "The cut breaks 9.2 Ca–S (3.00 to 3.07 Å) and 2.3 Ga–S (2.30 Å) bonds per nm², for the two new faces together.", "The slab's two sides differ, so its energy and stress are their means, and any pair of numbers is in the order of the terminations.", "The slab is bare and stoichiometric. A learned potential (PET-OMat) chose its cut and starting positions, from which r²SCAN relaxed it, with its middle held. A reconstruction may have been missed.", "The remaining notes are on the crystal's structure and ground state.", "The gap in r²SCAN is typically 20 to 30% too narrow, by our tests."], "caution": "Some of these results are doubtful; see the notes after them.", "structure": {"origin_choice": 2, "cell": {"a": 12.15, "b": 20.129, "c": 20.23}, "sites": [["Ca", "8a", 0.125, 0.125, 0.125], ["Ca", "8b", 0.125, 0.125, 0.625], ["Ca", "16g", 0.125, 0.125, 0.3728], ["Ga", "32h", 0.0861, 0.3043, 0.2498], ["Ga", "32h", 0.1243, 0.2617, 0.7507], ["S", "32h", 0.0008, 0.3439, 0.4986], ["S", "32h", 0.0015, 0.2502, 0.6653], ["S", "32h", 0.0014, 0.0002, 0.9147], ["S", "32h", 0.0158, 0.0814, 0.7512]], "relaxed_in": "r²SCAN", "starting_structure": "a calculated one from the Materials Project", "slab": {"atoms": 168, "thickness_A": 21.4, "surface_cell": {"a": 12.15, "b": 14.27, "gamma": 90.0}}}, "values": {"mean_surface_energy_J_per_m2": 0.46, "ionisation_energy_eV": [7.24, 7.21], "electron_affinity_eV": [4.02, 4.0], "ionisation_energy_hse06_eV": [7.65, 7.62], "electron_affinity_hse06_eV": [3.7, 3.67], "filled_surface_states_above_valence_top_eV": 0.92, "mean_tensile_surface_stress_averaged_over_directions_N_per_m": 0.9, "outer_atoms_move_out_from_slab_middle_A": [{"S": 0.09}, {"S": 0.1}]}, "ground_state": {"method": "r²SCAN", "program": "dft", "energy_above_hull_meV_per_atom": 0, "magnetic_order": "none"}, "notes_on_the_results": {"notes": ["Relaxing moves Ga atoms by up to 1.0 Å, so the values are of a face that has rearranged, and may no longer end as it was cut."]}, "run_times": {"this_property": ["The learned potential PET-OMat, first guess at the structure, which DFT may not use (56 atoms): 8 s on 4 vCPUs (AMD EPYC).", "The learned potential PET-OMat, screening and relaxations of candidate slabs, 4 runs: from 68 s (at most 128 atoms, 1 face) to 7.1 min (at most 200 atoms, 4 faces) on 16 vCPUs (AMD EPYC), summing to 16 min.", "r²SCAN single point, 26 runs: from 14 s (56 atoms, 12 k-points) to 22 min (168 atoms, 25 k-points, cell with vacuum) on 16 vCPUs, summing to 69 min.", "r²SCAN relaxation in a fixed cell, 10 runs (4 k-points, cell with vacuum): from 1.9 min (112 atoms, 5 steps) to 6.4 min (168 atoms, 5 steps) on 16 vCPUs (Intel Xeon), summing to 34 min.", "r²SCAN single point with band energies, 6 runs: from 16 s (56 atoms, 9 k-points, bands at 1 k-point) to 15 min (168 atoms, 4 k-points, bands at 14 k-points, cell with vacuum) on 16 vCPUs (Intel Xeon), summing to 61 min.", "r²SCAN single point with band energies (56 atoms, 4 k-points, bands at 1 k-point): 35 s on 4 vCPUs (Intel Xeon).", "HSE06 single point with band energies (56 atoms, 4 k-points, bands at 4 k-points): 89 s on 32 vCPUs (Intel Xeon).", "HSE06 single point, 5 runs (112 atoms, cell with vacuum): from 5.4 min (1 k-point) to 16 min (4 k-points) on 16 vCPUs, summing to 59 min.", "Together these used 65 vCPU-hours.", "These runs were for 6 cuts of its faces together."]}}